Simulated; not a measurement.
{"formula": "GaS", "space_group": "P6_3/mmc", "property": "point defect", "of": {"defect": "Se on S's site"}, "method": {"name": "r²SCAN+rVV10 supercell at one k-point, searched from several starting structures in PBEsol, corrected for its size, and set against HSE06's band edges", "program": "VASP 6.6.1, with our DFT code for the band edges and the permittivity, and pydefect 0.10.1 for the correction", "known_error": "This sort of defect wasn't checked systematically, but donors' levels deeper than 0.1 eV were 0.4 eV from measured ones on average, and anion vacancies' 0.6 eV; formation energies were 0.5 eV off for Schottky and Frenkel pairs, nearly all in halides, and a like calculation of neutral oxygen vacancies was 0.8 eV off."}, "notes": ["Charges from +2 to −2 were calculated, in a supercell of 56 atoms whose images lie 9.5 Å apart. There, at one mean-value k-point, away from Γ, VASP relaxed twelve defect structures with PBEsol, and then, with r²SCAN+rVV10, the best at each charge that the defect held. A relaxation stops, often at its first step in the second functional, once it is predicted to gain under 4 meV more in the first or 8 meV in the second, and that gain is counted. One that runs out of steps may have up to 50 meV left. The size correction (after Kumagai and Oba) uses a static permittivity of 5.4 to 9.5 by axis.", "An electron that might trap itself beside it wasn't sought. Only the nearest neighbours are listed, so longer bonds may be left out.", "The remaining notes are on the crystal's structure and ground state.", "The gap in r²SCAN+rVV10 is typically 20 to 30% too narrow, by our tests."], "values": {"host_band_gap_eV": 2.4, "stable_charges": [0], "transition_levels": [], "formation_energy_with_fermi_level_at_valence_band_top_eV": {"0": 0.04}, "formation_energy_with_fermi_level_in_mid_gap_eV": 0.04, "growth_for_these_energies": {"favours_the_defect": "most", "chemical_potentials_from_elements_at_0_K_eV": {"Se": -0.75, "S": -0.94}, "in_equilibrium_with": ["solid GaSe from the Materials Project"]}}, "structure": {"cell": {"a": 3.581, "c": 15.507}, "sites": [["Ga", "4e", 0, 0, 0.1714], ["S", "4f", "1/3", "2/3", 0.1024]], "relaxed_in": "r²SCAN+rVV10", "starting_structure": "a calculated one from the Materials Project"}, "ground_state": {"method": "r²SCAN+rVV10", "program": "our DFT code", "energy_above_hull_meV_per_atom": 0, "magnetic_order": "none"}, "notes_on_the_results": {"notes": ["Aligned by the mean electrostatic potential, HSE06's valence-band top lies 0.28 eV below r²SCAN+rVV10's, and its conduction-band bottom 0.21 eV above r²SCAN+rVV10's, whose gap is 1.91 eV with the supercell's settings. Unless it is said below, a deep level stays put while those edges move, so its depth changes by that edge's shift.", "The defect is neutral at every Fermi level, with no level in the gap.", "At a charge of 0, it has 3 Ga at 2.43 Å, where S had 3 Ga at 2.33 Å."]}, "run_times": {"this_property": ["Our DFT code, r²SCAN single point, 2 runs (8 atoms): 4 s (98 k-points) and 6 s (363 k-points) on 4 vCPUs (Intel Xeon 6975P-C).", "Our DFT code, r²SCAN single point with band energies, 5 runs (8 atoms): from 4 s (98 k-points, bands at 17 k-points) to 8 s (98 k-points, bands at 15 k-points) on 4 vCPUs, summing to 27 s.", "Our DFT code, HSE06 single point with band energies, 2 runs (8 atoms, 98 k-points): 15 s (bands at 1 k-point) and 34 s (bands at 2 k-points) on 16 vCPUs.", "Our DFT code, r²SCAN DFPT Γ-point phonons, permittivity and Born charges with their ground state (8 atoms, 128 k-points, 128-point k-mesh for the density and further k-points of its own for the field's response): 15 s on 16 vCPUs (AMD EPYC).", "pydefect, finite-size charge corrections, 11 runs: 2 to 3 s each on 4 vCPUs (Intel Xeon), summing to 31 s.", "Its runs, timed or not, include those on the perfect crystal, and any on an element, but not those behind its hull of competing phases."]}}